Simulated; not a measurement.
{"formula": "NiFe2O4", "space_group": "Imma", "property": "the elastic constants, and the bulk, shear and Young's moduli", "method": {"name": "small strains, starting from the crystal as relaxed in r²SCAN", "program": "our DFT code", "run_in": "r²SCAN", "as_run": ["Our DFT code strained the relaxed crystal, in r²SCAN."], "by_quantity": ["elastic constant C₁₁, elastic constant C₁₂, elastic constant C₁₃, elastic constant C₃₃, elastic constant C₄₄, elastic constant C₆₆: r²SCAN; in the model cell's axes, which needn't be the real crystal's"], "in_general": "The cell is strained slightly along each independent direction, its atoms are relaxed, and the elastic constants are read from the stresses, in the ground state's own method and magnetic order. The moduli are Hill's means for a dense polycrystal at 0 K. They say how a perfect crystal gives at first, and nothing of when it yields or breaks. Our DFT code, VASP or ABINIT gives the forces and stresses, and our own scripts fit the constants to them. Outside our DFT code they also relax the atoms, and they correct VASP's stress for its cutoff.", "caveats": ["The real crystal is a cubic inverse spinel, with Ni and Fe mixed on the octahedral sites. This is an ordered model of it, in Imma, whose a and b axes lie at 45° to the cube's."]}, "notes": ["Our DFT code strained the relaxed crystal, in r²SCAN."], "structure": {"cell": {"a": 5.886, "b": 5.885, "c": 8.264}, "sites": [["Ni", "4a", 0, 0, 0], ["Fe", "4c", 0.25, 0.25, 0.25], ["Fe", "4e", 0, 0.25, 0.6223], ["O", "8h", 0, 0.0136, 0.2479], ["O", "8i", 0.2403, 0.25, 0.0083]], "relaxed_in": "r²SCAN", "starting_structure": "a calculated one from the Materials Project"}, "values": {"bulk_modulus_in_GPa": 199, "shear_modulus_in_GPa": 73, "Young's_modulus_in_GPa": 195}, "notes_on_the_results": {"notes": ["Elastic constants in GPa (atoms relaxed under strains of about 1%, x along a and y in the plane of a and b): C₁₁ = 314, C₁₂ = 133, C₁₃ = 151, C₂₂ = 305, C₂₃ = 166, C₃₃ = 273, C₄₄ = 79.3, C₅₅ = 82.8, C₆₆ = 60.5.", "A polycrystal, by Hill's mean: bulk modulus 199 GPa, shear modulus 72.9 GPa, Young's modulus 195 GPa, Poisson's ratio 0.34."]}, "run_times": {"this_calculation": ["Our DFT code, r²SCAN relaxation in a fixed cell for the elastic constants, 7 runs (14 atoms, 7×7×7 k-mesh, spin-polarised): from 77 s (1 step) to 5.6 min (4 steps) on 16 vCPUs, summing to 18 min."]}}